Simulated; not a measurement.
{"formula": "Ti4NbB6", "space_group": "Cmmm", "property": "plasma frequency and Fermi velocity", "method": {"name": "r²SCAN", "program": "The DFT code and BoltzTraP2 26.3.1", "known_error": "In our tests on 28 metals, its plasma frequencies missed the measured ones by 13% in the median and were mostly too high, most of all in the magnets Fe and FeSn, at 1.7 and 2.6 times the measured."}, "notes": ["BoltzTraP2 interpolated the bands from 417 irreducible k-points. The sums over the Fermi surface are at 300 K, without spin–orbit coupling. The plasma frequency is Drude's, unscreened. All electrons are taken to have one mean free path λ, which isn't calculated. Correlations that make electrons heavier are left out."], "values": {"plasma_frequency_eV": 3.71, "rms_fermi_velocity_1e5_m_per_s": 3.51, "resistivity_times_mean_free_path_1e-16_ohm_m2": 13.6, "lowest_plasma_frequency_eV": 2.65, "highest_plasma_frequency_eV": 4.97, "resistivity_times_mean_free_path_along_best_axis_1e-16_ohm_m2": 7.81, "resistivity_times_mean_free_path_along_worst_axis_1e-16_ohm_m2": 24.6}, "structure": {"cell": {"a": 3.054, "b": 22.302, "c": 3.285}, "sites": [["Ti", "4i", 0, 0.3846, 0], ["Ti", "4j", 0, 0.195, 0.5], ["Nb", "2a", 0, 0, 0], ["B", "4i", 0, 0.2719, 0], ["B", "4j", 0, 0.0834, 0.5], ["B", "4j", 0, 0.4589, 0.5]], "relaxed_in": "r²SCAN", "starting_structure": "a calculated one from the Open Quantum Materials Database"}, "ground_state": {"method": "r²SCAN", "program": "dft", "energy_above_hull_meV_per_atom": 32, "magnetic_order": "none"}, "notes_on_the_results": {"notes": ["The plasma frequency is 4.97 eV along a, 3.11 along c and 2.65 along b, with a root mean square of 3.71. On their own k-mesh, these sums have 0.43 states per eV and atom at the Fermi level.", "The resistivity times λ is 7.81 × 10⁻¹⁶ Ω m² along a, 19.5 along c and 24.6 along b, with a harmonic mean of 13.6."]}, "run_times": {"this_property": ["r²SCAN single point with band energies, 3 runs (11 atoms, 560 k-points): from 8 s (bands at 128 k-points) to 12 s (bands at 417 k-points) on 16 vCPUs (AMD EPYC), summing to 29 s.", "BoltzTraP2, band interpolation and Boltzmann transport, 2 runs (11 atoms, 6 bands): 3 s (128 irreducible k-points) and 3 s (417 irreducible k-points) on 4 vCPUs (AMD EPYC).", "Together these used 8.1 vCPU-minutes."]}}